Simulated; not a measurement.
{"formula": "TiNi12Ga3", "space_group": "P4/mmm", "property": "magnetocrystalline anisotropy and orbital moments", "method": {"name": "r²SCAN with spin–orbit coupling, in the projected form, by second variation, summed by tetrahedra, without the spins' canting", "program": "dft", "known_error": "On 20 ferromagnetic metals in our tests, given their measured structures and orders, it had the measured easy direction for 16 and the anisotropy constant within a factor of two for 10, but another order can reverse its sign. r²SCAN has no unique form for spins that can tilt. On 60 random magnets with small cells, in the DFT code but with smearing, older PAW data and coarser k-meshes, the spin–orbit part in its multicollinear form, which we trust less, differed from the projected form's by a median of 21%, and had the other sign for 6."}, "notes": ["These values belong to the calculated collinear order, which may well not be the real one, and another order would have others.", "The anisotropy is for 0 K, and includes the dipolar energy. We haven't tested the orbital moments against measurements.", "An element's sites are numbered as they come in the structure."], "caution": "The crystal's structure or ground state is in some doubt; see the notes after the results.", "structure": {"cell": {"a": 3.553, "c": 14.126}, "sites": [["Ti", "1a", 0, 0, 0], ["Ni", "1c", 0.5, 0.5, 0], ["Ni", "1d", 0.5, 0.5, 0.5], ["Ni", "2h", 0.5, 0.5, 0.251], ["Ni", "4i", 0, 0.5, 0.1265], ["Ni", "4i", 0, 0.5, 0.3753], ["Ga", "1b", 0, 0, 0.5], ["Ga", "2g", 0, 0, 0.2519]], "relaxed_in": "r²SCAN", "starting_structure": "a calculated one from the Alexandria database"}, "values": {"anisotropy_constant_MJ_per_m3": -0.095, "anisotropy_energy_meV_per_magnetic_atom": -0.0096, "easy_plane_at_right_angles_to": "c", "direction_is_clear_of_the_k_point_error": true, "spin_magnetisation_T": 0.18, "orbital_moments_μB": {"spins along c": {"Ni1": 0.004, "Ni2": 0.021, "Ni3": 0.016, "Ni4": 0.013, "Ni5": 0.022}, "spins along a": {"Ni1": 0.005, "Ni2": 0.024, "Ni3": 0.024, "Ni4": 0.01, "Ni5": 0.02}}}, "ground_state": {"method": "r²SCAN", "program": "dft", "energy_above_hull_meV_per_atom": 0, "magnetic_order": "ferromagnetic", "kind_of_order_is_decided_in_this_method": false}, "notes_on_the_results": {"notes": ["Spin–orbit coupling is added to the collinear state by second variation. In r²SCAN the spin moments within atomic spheres are Ti −0.11, Ni1 0.09, Ni2 0.39, Ni3 0.32, Ni4 0.20, Ni5 0.36 μB.", "The spins lie in the plane at right angles to c. Along c they cost 0.0096 meV per magnetic atom more, so K = −0.095 MJ/m³, to within about 0.023 from the k-points and how they are summed.", "In meV per magnetic atom, the energy along a less that along c is made of −0.0047 from spin–orbit coupling in second variation with smearing, −0.0048 from removing the smearing and −0.0002 from the dipolar fields between the atoms (without a sample's shape). Half the change in each element's spin–orbit energy is Ti +0.0001, Ni −0.0045, Ga −0.0006. That splits what two elements cause together equally between them, and would add up to the first part if second order were exact. The shares leave out what removing the smearing adds, so they are at best a rough guide to which element causes the anisotropy.", "Orbital moments are means over a site's atoms, projected on orthogonalised (Löwdin) atomic orbitals, in second variation, and positive where parallel to the atom's spin.", "The anisotropy field 2|K|/M would be 1.36 T, but no field, magnetic hardness or energy product is given as a value where μ₀M is under 0.2 T.", "The dipolar part is summed over the spin density of the run without spin–orbit coupling. It leaves out each atom's field on itself, taking an atom to be all the points that lie nearest to it.", "In its projected form, r²SCAN sees the spin density only along the direction that is being tested, so a tilt of the spins away from that direction has no exchange field. Symmetry lets the spins cant when they lie along some of these directions. The projected form leaves out the energy of that canting, which can exceed the whole anisotropy, and reverse its sign.", "The finest k-mesh has 2,904 points. The directions' energies are summed on it by tetrahedra, which have no smearing but converge more slowly with the k-mesh. The density, the spin and orbital moments and the elements' shares have a Gaussian smearing of 0.1 eV. The PAW data and the cutoff, of 528 eV, are the defaults of the DFT code.", "The remaining notes are on the crystal's structure and ground state.", "The magnetic order is undecided, since the lowest states are too close to rank with confidence. DFT often gives a metal weak moments that the real one lacks, so this one's may not be real."]}, "run_times": {"this_property": ["r²SCAN single point (16 atoms, 363 k-points, spin-polarised): 29 s on 8 vCPUs (Intel Xeon).", "NumPy and SciPy, dipolar sum over the spin density: 5 s on 8 vCPUs (Intel Xeon).", "r²SCAN single point with force-theorem magnetic anisotropy, continued from the converged state (16 atoms, 363 k-points, 2,904-point k-mesh for the non-self-consistent bands, spin-polarised): 4.7 min on 8 vCPUs (Intel Xeon).", "Together these used 42 vCPU-minutes."]}}